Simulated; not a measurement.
{"formula": "YAgIn2", "space_group": "P4/mmm", "property": "orbital make-up of the electronic states", "method": {"name": "r²SCAN, with Löwdin's projections of the states", "program": "our DFT code", "known_error": "In our tests on 61 crystals, our DFT code and VASP agreed within 0.05 eV on a centre and 1 point on a share nine times in ten, but another choice of orbitals often changes a share by 10 to 60% of itself, and typically moves a centre by 0.1 eV, or by 0.3 for an early metal's d and 0.7 for a metal's p."}, "notes": ["Our DFT code projects the states on free atoms' orbitals, made orthogonal by Löwdin's method, and our own script averages over energy, so counts and shares are approximate.", "A shell's centre is the mean energy of the middle 80% of its filled states, over all its element's atoms, and its marks are the means around their 10% and 90% points. Its count includes its share of the bonds, so a formally empty shell has one too.", "Energies are from the Fermi level, and states are counted down to −12 eV, or −17 for Y 4d, In 5s and In 5p. A shell may have gaps between its marks, so its centre is a mean and needn't be a level. Weight in a distant band can pull a mark far out, and the centre too.", "Densities of states are of both spins, and are converged to about 5%, except beside narrow peaks and in dips. Those at the Fermi level are averaged over about 0.1 eV, so beside a steep edge they take in its tail.", "The rest of the states lies in shells that aren't named, such as most elements' outer s, or in no orbital, as between the atoms. Most metals' empty p shells aren't projected on, so their neighbours' counts and shares take in part of that weight.", "The d shell of Y is wide enough to take in part of the neighbours' states, so its weight in the filled states and at the Fermi level can be too high.", "These states are calculated without spin–orbit coupling, which would split In 5p."], "caution": "The crystal's structure or ground state is in some doubt; see the notes after the results.", "values": {"filled_shells": {"Y 4d": {"electrons_per_atom": 2.3, "centre_eV": -1.87, "lower_mark_eV": -5.8, "upper_mark_eV": -0.2}, "Ag 4d": {"electrons_per_atom": 9.8, "centre_eV": -4.78, "lower_mark_eV": -5.3, "upper_mark_eV": -3.9}, "In 5s": {"electrons_per_atom": 1.2, "centre_eV": -5.38, "lower_mark_eV": -7.8, "upper_mark_eV": -1.9}, "In 5p": {"electrons_per_atom": 2.2, "centre_eV": -2.55, "lower_mark_eV": -6.3, "upper_mark_eV": -0.4}}, "states_at_the_fermi_level_per_eV_per_atom": 0.58, "mean_states_per_eV_per_atom_in_ranges_from_the_fermi_level": {"−1.5 to 0 eV": 0.57, "−0.3 to 0 eV": 0.63, "0 to 0.3 eV": 0.46, "0 to 1.5 eV": 0.36}, "shares_at_the_fermi_level_percent": {"Y 4d": 48, "In 5p": 37, "Ag 4d": 5, "In 5s": 4, "the rest": 6}, "states_at_the_fermi_level_per_eV_per_atom_of_its_element": {"Y 4d": 1.12, "Ag 4d": 0.11, "In 5s": 0.042, "In 5p": 0.43}}, "structure": {"cell": {"a": 4.525, "c": 4.518}, "sites": [["Y", "1a", 0, 0, 0], ["Ag", "1c", 0.5, 0.5, 0], ["In", "2e", 0, 0.5, 0.5]], "relaxed_in": "r²SCAN", "starting_structure": "a calculated one from the Alexandria database"}, "ground_state": {"method": "r²SCAN", "program": "our DFT code", "energy_above_hull_meV_per_atom": 50, "magnetic_order": "none"}, "notes_on_the_results": {"notes": ["Within 1.5 eV of the Fermi level the density of states, per eV and atom and averaged over about 0.1 eV, is highest (0.69) at −0.65 eV. Within 1.5 eV of the Fermi level it is lowest (0.30) at +0.75 eV.", "The remaining notes are on the crystal's structure and ground state.", "Another structure of this formula, one from Alexandria in space group I4/mmm, lies 47 meV per atom below the crystal."]}, "run_times": {"this_property": ["Our DFT code, r²SCAN single point with density of states (4 atoms, 8×8×8 k-mesh, 15×15×15 k-mesh for the density of states): 19 s on 4 vCPUs (AMD EPYC)."]}}